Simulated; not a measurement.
{"series": "HfO2 with 2n W on cation sites and n cation vacancies, in a cell of 32 formula units, stress-free", "what_changes": "the number n", "about": "These values are gathered from the members' own records, and the series may have further members that aren't given here. A pair of members is compared in the methods that have both. The methods disagree on it if two put it in opposite orders, each by more than any stated margin, and it's otherwise too close to tell if one is within that margin. Signs are counted likewise. A percentage is null where the mean size is within the margin. Agreement between methods doesn't show that they're right.", "quantities": [{"quantity": "the monoclinic (P2₁/c) phase's energy over the polar phase's, in meV per formula unit", "methods_and_checks": ["DFT, from structures that the learned potential PET-MAD proposed. Each semilocal functional has its own relaxations, and any other method is a single point on those of r²SCAN+rVV10. The nearest checks against measurements follow, for r²SCAN+rVV10. The tetragonal phase's energy over the monoclinic's at 0 K, against the heats of that change in hot HfO2 and ZrO2: 28% too high on 2 values (mark 30%); the change is 98% off. This missed our marks. Whether the dopants with which one lab found a high remanent polarisation (Y, La, Sr, Ba, Nd, Sm and Er) favour polar over monoclinic HfO2, at 6.25%, more than those with a low one (Al, Ga, In, Mg, Co and Ni): 42 of 42 pairs go the right way. This met our marks. The order within either group wasn't tested. Which way HfO2's phases move with more Y, Sr, Ba, Mg or Ce, against experiment: 5 of 6 go the right way. This met our marks. The wrong one is Mg's."], "members": [{"member": "n = 0 (Hf32O64)", "r²SCAN+rVV10": -44.2, "r²SCAN": -61.7, "PBEsol": -60.8, "LDA": -49.6, "HSE06": -69.3, "RPA@r²SCAN": -45.1}, {"member": "n = 1 (Hf29W2O64)", "r²SCAN+rVV10": -46.4, "r²SCAN": -61.6, "PBEsol": -61.7, "LDA": -51.2, "HSE06": -69.8}, {"member": "n = 2 (Hf26W4O64)", "r²SCAN+rVV10": -47.7, "r²SCAN": -59.2, "PBEsol": -66.4, "LDA": -62.4, "HSE06": -67.0}], "agreement": {"margin": 2.0, "all methods": {"on_each_member's_sign": {"agree": 3, "disagree": 0}, "on_each_pair's_order": {"agree": 0, "disagree": 2, "too_close_to_tell": 1}}, "r²SCAN against r²SCAN+rVV10": {"on_each_member's_sign": {"agree": 3, "disagree": 0}, "on_each_pair's_order": {"agree": 0, "disagree": 1, "too_close_to_tell": 2}, "mean_difference": -14.7, "mean_absolute_difference_as_percent_of_the_mean_size": 32.0, "mean_absolute_difference_in_changes_between_members_as_percent_of_their_mean_size": 171.4}, "PBEsol against r²SCAN+rVV10": {"on_each_member's_sign": {"agree": 3, "disagree": 0}, "on_each_pair's_order": {"agree": 1, "disagree": 0, "too_close_to_tell": 2}, "mean_difference": -16.9, "mean_absolute_difference_as_percent_of_the_mean_size": 36.6, "mean_absolute_difference_in_changes_between_members_as_percent_of_their_mean_size": 97.1}, "LDA against r²SCAN+rVV10": {"on_each_member's_sign": {"agree": 3, "disagree": 0}, "on_each_pair's_order": {"agree": 1, "disagree": 0, "too_close_to_tell": 2}, "mean_difference": -8.3, "mean_absolute_difference_as_percent_of_the_mean_size": 18.0, "mean_absolute_difference_in_changes_between_members_as_percent_of_their_mean_size": 282.9}, "HSE06 against r²SCAN+rVV10": {"on_each_member's_sign": {"agree": 3, "disagree": 0}, "on_each_pair's_order": {"agree": 0, "disagree": 1, "too_close_to_tell": 2}, "mean_difference": -22.6, "mean_absolute_difference_as_percent_of_the_mean_size": 49.0, "mean_absolute_difference_in_changes_between_members_as_percent_of_their_mean_size": 165.7}}}, {"quantity": "the tetragonal (P4₂/nmc) phase's energy over the polar phase's, in meV per formula unit", "methods_and_checks": ["DFT, from structures that the learned potential PET-MAD proposed. Each semilocal functional has its own relaxations, and any other method is a single point on those of r²SCAN+rVV10. The nearest checks against measurements follow, for r²SCAN+rVV10. The tetragonal phase's energy over the monoclinic's at 0 K, against the heats of that change in hot HfO2 and ZrO2: 28% too high on 2 values (mark 30%); the change is 98% off. This missed our marks. Whether the dopants with which one lab found a high remanent polarisation (Y, La, Sr, Ba, Nd, Sm and Er) favour polar over monoclinic HfO2, at 6.25%, more than those with a low one (Al, Ga, In, Mg, Co and Ni): 42 of 42 pairs go the right way. This met our marks. The order within either group wasn't tested. Which way HfO2's phases move with more Y, Sr, Ba, Mg or Ce, against experiment: 5 of 6 go the right way. This met our marks. The wrong one is Mg's."], "members": [{"member": "n = 0 (Hf32O64)", "r²SCAN+rVV10": 81.3, "r²SCAN": 82.7, "PBEsol": 75.3, "LDA": 68.3, "HSE06": 77.2, "RPA@r²SCAN": 74.4}, {"member": "n = 1 (Hf29W2O64)", "note": "Its own record lists a doubt. The cell that is listed as tetragonal is so only on average. It has distorted with the cell's own period, and only 45% of the Hf and Zr that could have eight bonds keep them. An undistorted tetragonal phase would lie higher. In r²SCAN, the tetragonal phase distorted past our own limits for counting it as that phase.", "r²SCAN+rVV10": 30.6, "PBEsol": 27.3, "LDA": 33.0, "HSE06": 16.5}, {"member": "n = 2 (Hf26W4O64)", "note": "Its own record lists a doubt. The cell that is listed as tetragonal is so only on average. It has distorted with the cell's own period, and only 46% of the Hf and Zr that could have eight bonds keep them. An undistorted tetragonal phase would lie higher. In PBEsol, the tetragonal phase distorted past our own limits for counting it as that phase. In LDA, the tetragonal phase distorted past our own limits for counting it as that phase.", "r²SCAN+rVV10": 18.1, "r²SCAN": 20.7, "HSE06": 13.3}], "agreement": {"margin": 2.0, "all methods": {"on_each_member's_sign": {"agree": 3, "disagree": 0}, "on_each_pair's_order": {"agree": 3, "disagree": 0}}, "HSE06 against r²SCAN+rVV10": {"on_each_member's_sign": {"agree": 3, "disagree": 0}, "on_each_pair's_order": {"agree": 3, "disagree": 0}, "mean_difference": -7.67, "mean_absolute_difference_as_percent_of_the_mean_size": 17.7, "mean_absolute_difference_in_changes_between_members_as_percent_of_their_mean_size": 15.8}, "r²SCAN against r²SCAN+rVV10": {"on_each_member's_sign": {"agree": 2, "disagree": 0}, "on_each_pair's_order": {"agree": 1, "disagree": 0}, "mean_difference": 2.0, "mean_absolute_difference_as_percent_of_the_mean_size": 4.0, "mean_absolute_difference_in_changes_between_members_as_percent_of_their_mean_size": 1.9}, "PBEsol against r²SCAN+rVV10": {"on_each_member's_sign": {"agree": 2, "disagree": 0}, "on_each_pair's_order": {"agree": 1, "disagree": 0}, "mean_difference": -4.65, "mean_absolute_difference_as_percent_of_the_mean_size": 8.3, "mean_absolute_difference_in_changes_between_members_as_percent_of_their_mean_size": 5.3}, "LDA against r²SCAN+rVV10": {"on_each_member's_sign": {"agree": 2, "disagree": 0}, "on_each_pair's_order": {"agree": 1, "disagree": 0}, "mean_difference": -5.3, "mean_absolute_difference_as_percent_of_the_mean_size": 13.8, "mean_absolute_difference_in_changes_between_members_as_percent_of_their_mean_size": 30.4}}}, {"quantity": "the polar phase's gap, in eV", "methods_and_checks": ["DFT, from structures that the learned potential PET-MAD proposed. Each semilocal functional has its own relaxations, and any other method is a single point on those of r²SCAN+rVV10. The gap counts a defect's level. The nearest checks against measurements follow. The HSE06 gap, against a film of Hf0.5Zr0.5O2: 6% too high on 1 value (mark 10%). This met our marks."], "members": [{"member": "n = 0 (Hf32O64)", "r²SCAN+rVV10": 4.98, "r²SCAN": 4.98, "PBEsol": 4.38, "LDA": 4.37, "HSE06": 6.14, "G₀W₀@r²SCAN": 6.47}, {"member": "n = 1 (Hf29W2O64)", "r²SCAN+rVV10": 2.77, "r²SCAN": 2.76, "PBEsol": 2.42, "LDA": 2.4, "HSE06": 3.83}, {"member": "n = 2 (Hf26W4O64)", "r²SCAN+rVV10": 3.19, "r²SCAN": 3.23, "PBEsol": 2.8, "LDA": 2.69, "HSE06": 4.26}], "agreement": {"margin": 0.03, "all methods": {"on_each_member's_sign": {"agree": 3, "disagree": 0}, "on_each_pair's_order": {"agree": 3, "disagree": 0}}, "r²SCAN against r²SCAN+rVV10": {"on_each_member's_sign": {"agree": 3, "disagree": 0}, "on_each_pair's_order": {"agree": 3, "disagree": 0}, "mean_difference": 0.01, "mean_absolute_difference_as_percent_of_the_mean_size": 0.5, "mean_absolute_difference_in_changes_between_members_as_percent_of_their_mean_size": 2.3}, "PBEsol against r²SCAN+rVV10": {"on_each_member's_sign": {"agree": 3, "disagree": 0}, "on_each_pair's_order": {"agree": 3, "disagree": 0}, "mean_difference": -0.447, "mean_absolute_difference_as_percent_of_the_mean_size": 12.2, "mean_absolute_difference_in_changes_between_members_as_percent_of_their_mean_size": 11.3}, "LDA against r²SCAN+rVV10": {"on_each_member's_sign": {"agree": 3, "disagree": 0}, "on_each_pair's_order": {"agree": 3, "disagree": 0}, "mean_difference": -0.493, "mean_absolute_difference_as_percent_of_the_mean_size": 13.5, "mean_absolute_difference_in_changes_between_members_as_percent_of_their_mean_size": 10.9}, "HSE06 against r²SCAN+rVV10": {"on_each_member's_sign": {"agree": 3, "disagree": 0}, "on_each_pair's_order": {"agree": 3, "disagree": 0}, "mean_difference": 1.1, "mean_absolute_difference_as_percent_of_the_mean_size": 30.1, "mean_absolute_difference_in_changes_between_members_as_percent_of_their_mean_size": 4.5}}}, {"quantity": "the barrier to uniform reversal by the tetragonal structure, in meV per formula unit", "methods_and_checks": ["DFT, from structures that the learned potential PET-MAD proposed. Each semilocal functional has its own relaxations, and any other method is a single point on those of r²SCAN+rVV10. A barrier is its top over the starting state, so it leaves out the larger climb from any lower structure on the way. Barriers have no measured values. The nearest checks against measurements follow, for r²SCAN+rVV10. The steepest slope of a uniform reversal's energy against its polarisation, on the route where it's least, against the coercive fields along c of (111) HfO2 films with Ce, Y or Zr: 7.7 times as large on 5 values (mark 50%). This missed our marks. Films switch by nuclei and moving walls."], "members": [{"member": "n = 0 (Hf32O64)", "r²SCAN+rVV10": 85.6, "r²SCAN": 84.6, "PBEsol": 79.8, "LDA": 78.9, "HSE06": 80.2, "RPA@r²SCAN": 83.9}, {"member": "n = 1 (Hf29W2O64)", "r²SCAN+rVV10": 66.0, "r²SCAN": 61.8, "PBEsol": 61.6, "LDA": 61.0, "HSE06": 55.8}, {"member": "n = 2 (Hf26W4O64)", "r²SCAN+rVV10": 99.7, "r²SCAN": 94.2, "PBEsol": 90.9, "LDA": 89.6, "HSE06": 93.9}], "agreement": {"margin": 2.0, "all methods": {"on_each_member's_sign": {"agree": 3, "disagree": 0}, "on_each_pair's_order": {"agree": 3, "disagree": 0}}, "r²SCAN against r²SCAN+rVV10": {"on_each_member's_sign": {"agree": 3, "disagree": 0}, "on_each_pair's_order": {"agree": 3, "disagree": 0}, "mean_difference": -3.57, "mean_absolute_difference_as_percent_of_the_mean_size": 4.3, "mean_absolute_difference_in_changes_between_members_as_percent_of_their_mean_size": 13.4}, "PBEsol against r²SCAN+rVV10": {"on_each_member's_sign": {"agree": 3, "disagree": 0}, "on_each_pair's_order": {"agree": 3, "disagree": 0}, "mean_difference": -6.33, "mean_absolute_difference_as_percent_of_the_mean_size": 7.6, "mean_absolute_difference_in_changes_between_members_as_percent_of_their_mean_size": 13.1}, "LDA against r²SCAN+rVV10": {"on_each_member's_sign": {"agree": 3, "disagree": 0}, "on_each_pair's_order": {"agree": 3, "disagree": 0}, "mean_difference": -7.27, "mean_absolute_difference_as_percent_of_the_mean_size": 8.7, "mean_absolute_difference_in_changes_between_members_as_percent_of_their_mean_size": 15.1}, "HSE06 against r²SCAN+rVV10": {"on_each_member's_sign": {"agree": 3, "disagree": 0}, "on_each_pair's_order": {"agree": 3, "disagree": 0}, "mean_difference": -7.13, "mean_absolute_difference_as_percent_of_the_mean_size": 8.5, "mean_absolute_difference_in_changes_between_members_as_percent_of_their_mean_size": 14.2}}}, {"quantity": "the barrier to uniform reversal across the cation planes, in meV per formula unit", "methods_and_checks": ["DFT, from structures that the learned potential PET-MAD proposed. Each semilocal functional has its own relaxations, and any other method is a single point on those of r²SCAN+rVV10. A barrier is its top over the starting state, so it leaves out the larger climb from any lower structure on the way. Barriers have no measured values. The nearest checks against measurements follow, for r²SCAN+rVV10. The steepest slope of a uniform reversal's energy against its polarisation, on the route where it's least, against the coercive fields along c of (111) HfO2 films with Ce, Y or Zr: 7.7 times as large on 5 values (mark 50%). This missed our marks. Films switch by nuclei and moving walls."], "members": [{"member": "n = 0 (Hf32O64)", "r²SCAN+rVV10": 167.7, "r²SCAN": 182.0, "PBEsol": 170.5, "LDA": 166.2, "HSE06": 200.1, "RPA@r²SCAN": 180.2}, {"member": "n = 1 (Hf29W2O64)", "r²SCAN+rVV10": 155.9, "r²SCAN": 168.0, "PBEsol": 155.1, "LDA": 151.9, "HSE06": 180.6}, {"member": "n = 2 (Hf26W4O64)", "note": "No value, as the reversed state relaxed to a structure nearer to the Pbcn phase."}], "agreement": {"margin": 2.0, "all methods": {"on_each_member's_sign": {"agree": 2, "disagree": 0}, "on_each_pair's_order": {"agree": 1, "disagree": 0}}, "r²SCAN against r²SCAN+rVV10": {"on_each_member's_sign": {"agree": 2, "disagree": 0}, "on_each_pair's_order": {"agree": 1, "disagree": 0}, "mean_difference": 13.2, "mean_absolute_difference_as_percent_of_the_mean_size": 8.2, "mean_absolute_difference_in_changes_between_members_as_percent_of_their_mean_size": 18.6}, "PBEsol against r²SCAN+rVV10": {"on_each_member's_sign": {"agree": 2, "disagree": 0}, "on_each_pair's_order": {"agree": 1, "disagree": 0}, "mean_difference": 1.0, "mean_absolute_difference_as_percent_of_the_mean_size": 1.1, "mean_absolute_difference_in_changes_between_members_as_percent_of_their_mean_size": 30.5}, "LDA against r²SCAN+rVV10": {"on_each_member's_sign": {"agree": 2, "disagree": 0}, "on_each_pair's_order": {"agree": 1, "disagree": 0}, "mean_difference": -2.75, "mean_absolute_difference_as_percent_of_the_mean_size": 1.7, "mean_absolute_difference_in_changes_between_members_as_percent_of_their_mean_size": 21.2}, "HSE06 against r²SCAN+rVV10": {"on_each_member's_sign": {"agree": 2, "disagree": 0}, "on_each_pair's_order": {"agree": 1, "disagree": 0}, "mean_difference": 28.5, "mean_absolute_difference_as_percent_of_the_mean_size": 17.6, "mean_absolute_difference_in_changes_between_members_as_percent_of_their_mean_size": 65.3}}}, {"quantity": "the barrier on the lowest free path found, in meV per formula unit", "methods_and_checks": ["DFT, from structures that the learned potential PET-MAD proposed. Each semilocal functional has its own relaxations, and any other method is a single point on those of r²SCAN+rVV10. A barrier is its top over the starting state, so it leaves out the larger climb from any lower structure on the way. On a free path the rows of atoms needn't reverse in step, so its barrier depends on the cell's size. The main method is r²SCAN+rVV10. The other methods have only the saddle that is highest in the main one. Barriers have no measured values. The nearest checks against measurements follow, for r²SCAN+rVV10. The steepest slope of a uniform reversal's energy against its polarisation, on the route where it's least, against the coercive fields along c of (111) HfO2 films with Ce, Y or Zr: 7.7 times as large on 5 values (mark 50%). This missed our marks. Films switch by nuclei and moving walls."], "members": [{"member": "n = 0 (Hf32O64)", "r²SCAN+rVV10": 60.9, "r²SCAN": 65.4, "PBEsol": 60.0, "LDA": 59.7}, {"member": "n = 1 (Hf29W2O64)", "note": "Its own record lists a doubt. In r²SCAN and LDA no saddle was found near the free path's top, so it has no value there.", "r²SCAN+rVV10": 50.6, "PBEsol": 46.5}, {"member": "n = 2 (Hf26W4O64)", "note": "Not every route had a reversed state to search towards. Its own record lists a doubt. In LDA no saddle was found near the free path's top, so it has no value there. In PET-MAD the free path passes through a structure 29 meV per formula unit below both polar states. The barrier that is given counts from the start, and the climb out of that structure is larger. The structure found as the free path's top lies no higher than an end of its path in HSE06 (-4.9 meV per formula unit), so it's no top there, and isn't given as a barrier. The free path's top lies at 0.20 eV a cell in PET-MAD and 0.71 in r²SCAN+rVV10, where an atom has moved 0.23 Å from the path. So the search is a poor guide here, and it wasn't tested that this saddle still joins the two states.", "r²SCAN+rVV10": 22.2, "r²SCAN": 8.1, "PBEsol": 22.1}]}, {"quantity": "the polarisation that reverses by the tetragonal structure, in μC/cm²", "methods_and_checks": ["DFT, from structures that the learned potential PET-MAD proposed. Each semilocal functional has its own relaxations, and any other method is a single point on those of r²SCAN+rVV10. The nearest checks against measurements follow, for r²SCAN+rVV10. The polarisation by the tetragonal route, against spontaneous ones inferred from Y-doped HfO2 films: 12% off on 3 values (mark 20%). This met our marks. That polarisation, against √3 times the remanent one of (111) HfO2 films with Ce, Y or Zr: 2.1 times as large on 5 values (mark 20%); the changes are 46% off; 2 of 2 go the right way. This missed our marks. A remanent value counts only the part of a film that is polar and switches."], "members": [{"member": "n = 0 (Hf32O64)", "r²SCAN+rVV10": 53.9, "r²SCAN": 52.2, "PBEsol": 54.4, "LDA": 56.9}, {"member": "n = 1 (Hf29W2O64)", "r²SCAN+rVV10": 54.1, "r²SCAN": 51.4, "PBEsol": 54.5, "LDA": 57.3}, {"member": "n = 2 (Hf26W4O64)", "r²SCAN+rVV10": 52.1, "r²SCAN": 47.4, "PBEsol": 51.8, "LDA": 56.2}], "agreement": {"margin": 0.3, "all methods": {"on_each_member's_sign": {"agree": 3, "disagree": 0}, "on_each_pair's_order": {"agree": 2, "disagree": 1}}, "r²SCAN against r²SCAN+rVV10": {"on_each_member's_sign": {"agree": 3, "disagree": 0}, "on_each_pair's_order": {"agree": 2, "disagree": 0, "too_close_to_tell": 1}, "mean_difference": -3.03, "mean_absolute_difference_as_percent_of_the_mean_size": 5.7, "mean_absolute_difference_in_changes_between_members_as_percent_of_their_mean_size": 150.0}, "PBEsol against r²SCAN+rVV10": {"on_each_member's_sign": {"agree": 3, "disagree": 0}, "on_each_pair's_order": {"agree": 2, "disagree": 0, "too_close_to_tell": 1}, "mean_difference": 0.2, "mean_absolute_difference_as_percent_of_the_mean_size": 0.7, "mean_absolute_difference_in_changes_between_members_as_percent_of_their_mean_size": 40.0}, "LDA against r²SCAN+rVV10": {"on_each_member's_sign": {"agree": 3, "disagree": 0}, "on_each_pair's_order": {"agree": 2, "disagree": 0, "too_close_to_tell": 1}, "mean_difference": 3.43, "mean_absolute_difference_as_percent_of_the_mean_size": 6.4, "mean_absolute_difference_in_changes_between_members_as_percent_of_their_mean_size": 55.0}}}, {"quantity": "the polarisation that reverses across the cation planes, in μC/cm²", "methods_and_checks": ["DFT, from structures that the learned potential PET-MAD proposed. Each semilocal functional has its own relaxations, and any other method is a single point on those of r²SCAN+rVV10. The nearest checks against measurements follow, for r²SCAN+rVV10. The polarisation by the tetragonal route, against spontaneous ones inferred from Y-doped HfO2 films: 12% off on 3 values (mark 20%). This met our marks. That polarisation, against √3 times the remanent one of (111) HfO2 films with Ce, Y or Zr: 2.1 times as large on 5 values (mark 20%); the changes are 46% off; 2 of 2 go the right way. This missed our marks. A remanent value counts only the part of a film that is polar and switches."], "members": [{"member": "n = 0 (Hf32O64)", "r²SCAN+rVV10": 68.2, "r²SCAN": 69.3, "PBEsol": 67.7, "LDA": 67.4}, {"member": "n = 1 (Hf29W2O64)", "r²SCAN+rVV10": 68.4, "r²SCAN": 70.3, "PBEsol": 68.1, "LDA": 67.3}, {"member": "n = 2 (Hf26W4O64)", "note": "No value, as the reversed state relaxed to a structure nearer to the Pbcn phase."}], "agreement": {"margin": 0.3, "all methods": {"on_each_member's_sign": {"agree": 2, "disagree": 0}, "on_each_pair's_order": {"agree": 0, "disagree": 0, "too_close_to_tell": 1}}, "r²SCAN against r²SCAN+rVV10": {"on_each_member's_sign": {"agree": 2, "disagree": 0}, "on_each_pair's_order": {"agree": 0, "disagree": 0, "too_close_to_tell": 1}, "mean_difference": 1.5, "mean_absolute_difference_as_percent_of_the_mean_size": 2.2, "mean_absolute_difference_in_changes_between_members_as_percent_of_their_mean_size": null}, "PBEsol against r²SCAN+rVV10": {"on_each_member's_sign": {"agree": 2, "disagree": 0}, "on_each_pair's_order": {"agree": 0, "disagree": 0, "too_close_to_tell": 1}, "mean_difference": -0.4, "mean_absolute_difference_as_percent_of_the_mean_size": 0.6, "mean_absolute_difference_in_changes_between_members_as_percent_of_their_mean_size": null}, "LDA against r²SCAN+rVV10": {"on_each_member's_sign": {"agree": 2, "disagree": 0}, "on_each_pair's_order": {"agree": 0, "disagree": 0, "too_close_to_tell": 1}, "mean_difference": -0.95, "mean_absolute_difference_as_percent_of_the_mean_size": 1.4, "mean_absolute_difference_in_changes_between_members_as_percent_of_their_mean_size": null}}}]}